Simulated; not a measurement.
{"formula": "GdVO4", "space_group": "I4_1/a", "property": "electronic permittivity and Born charges", "method": {"name": "HSE06 perturbation theory, with the ions held, on the structure from r²SCAN, in its magnetic order", "program": "dft", "known_error": "In our tests of HSE06 on 15 magnetic insulators, beside four in which it gave no value or didn't finish, the electronic permittivity was typically 6% from the measured one, and no crystal's mean error was much over 10%, except in two compounds of Eu, whose values were 20 and 51% too high."}, "notes": ["The indices and the reflectance, at normal incidence, hold well below the gap and above the vibrations, and the polarisability is by Clausius and Mossotti's relation. A single permittivity is a mean over directions, and the single index and the reflectance follow from the mean electronic permittivity. The principal indices are listed lowest first, and the birefringence is their spread.", "Tensors have x along a and y in the plane of a and b, and a Born tensor is that of the atom at its site's listed position, with a row for each direction of the field.", "The structure's stability wasn't tested in HSE06.", "The remaining notes are on the crystal's structure and ground state.", "In a wide-gap oxide of Ti, V, Nb, Ta, Mo or W, the gap in r²SCAN is typically 0 to 15% below the measured edge of absorption, by our tests.", "r²SCAN can choose the wrong magnetic order, or give one to a crystal that really has none."], "values": {"electronic_permittivity": 4.4, "refractive_index": 2.1, "principal_refractive_indices": [2.043, 2.124, 2.124], "birefringence": 0.081, "reflectance_below_the_gap": 0.126, "electronic_polarisability_Å3_per_formula_unit": 9.27, "electronic_permittivity_tensor": [[4.51, 0, 0], [0, 4.51, 0], [0, 0, 4.17]], "born_charges_e": [{"site": "Gd", "mean": 4.58, "tensor": [[4.68, 0.17, 0], [-0.17, 4.68, 0], [0, 0, 4.38]]}, {"site": "V", "mean": 4.54, "tensor": [[4.74, -0.25, 0], [0.25, 4.74, 0], [0, 0, 4.14]]}, {"site": "O", "mean": -2.28, "tensor": [[-1.87, -0.99, 0.39], [-1.04, -2.84, 1.01], [0.31, 1.03, -2.13]]}]}, "structure": {"origin_choice": 2, "cell": {"a": 5.071, "c": 11.374}, "sites": [["Gd", "4a", 0, 0.25, 0.125], ["V", "4b", 0, 0.25, 0.625], ["O", "16f", 0.1409, 0.0016, 0.2952]], "relaxed_in": "r²SCAN", "starting_structure": "a guess, made by putting other elements into another crystal's structure, and relaxing or resizing it with learned potentials"}, "ground_state": {"method": "r²SCAN", "program": "dft", "energy_above_hull_meV_per_atom": 22, "magnetic_order": "antiferromagnetic"}, "notes_on_the_results": {"notes": ["The remaining notes are on the crystal's structure and ground state.", "The crystal lies 22 meV per atom above another structure of this formula, a measured one (COD 1527824) in space group I4_1/amd."]}, "run_times": {"this_property": ["HSE06 single point (12 atoms, 16 k-points, spin-polarised): 18 s on 16 vCPUs (Intel Xeon).", "HSE06 DFPT permittivity and Born charges with their ground state (12 atoms, 16 k-points, further k-points of its own for the field's response, spin-polarised): 96 s on 16 vCPUs (AMD EPYC).", "Together these used 30 vCPU-minutes."]}}